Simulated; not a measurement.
{"subject": "Diffusion of one C adatom on Ir(111)", "series": ["Adatoms on Ir(111), in which the adatom changes", "C adatoms on metals' close-packed faces, in which the substrate's metal changes"], "substrate": "The cell has Ir₆₄ and one adatom, in 10.84 × 10.84 Å at 60°, and is 22.1 Å high. It was cut from the fcc crystal (a = 3.834 Å in r²SCAN+rVV10), with close-packed rows along x, and its lowest 32 atoms are held. The clean slab was relaxed in each semilocal method, also from one random shake, which found nothing lower by over 0.02 eV. No other reconstruction was tried, whatever the real face does.", "method": {"r²SCAN+rVV10": "Plane-wave PAW in the DFT code, with a cutoff of 570 eV (the middle of a smooth one), 3 × 3 k-points centred on Γ, Gaussian smearing of 0.15 eV extrapolated to zero, and a dipole correction. Sites and saddles were run without spin, unless a test of each found a lower magnetic state. Each site and saddle is converged to 0.03 eV/Å on DFT's own forces, and each saddle's DFT curvature along its path is negative or nearly zero, unless a doubt says otherwise. Forces had an SCF tolerance of 1e-6 eV an atom, which is looser than the default. Each energy had the default, and the program's search for lower electronic states.", "PBEsol": "Converged in the same way at its own lattice constant (-0.1%), with a cutoff of 420 eV. Its points began at r²SCAN+rVV10's, and it had no search of its own for other sites or paths.", "RPBE": "Converged in the same way at its own lattice constant (+1.4%), with a cutoff of 420 eV. Its points began at r²SCAN+rVV10's, and it had no search of its own for other sites or paths.", "search": "The learned potential PET-MAD-S v1.6.0 and then PET-OMAD-S v1.0.0, corrected to this case's 11 r²SCAN+rVV10 points, proposed the structures. From 6 unlike places it found 3 sites and traced 2 paths between sites. Exchange with the surface's atoms isn't covered. Every energy here is DFT's, but which sites a saddle joins, and the stability of each point in other directions, rest on that corrected potential.", "left_out": "The energies have no zero-point or thermal part, and no spin–orbit coupling. The cell is neutral, and the surface has no defects but those named."}, "known_errors": ["Against 87 measured barriers on flat faces, mostly of metals, r²SCAN+rVV10's median error is 26% (0.08 eV), more often too high than too low, which misses our mark of 20%. Between cases that share an adatom or a substrate and differ by over 0.1 eV, it has the right order in 169 of 186 pairs, with a mean error of 47% of the mean difference. The measurements have errors too, and those of different laboratories sometimes differ severalfold. On the 67 that all three have, the median errors are 25% in r²SCAN+rVV10, 26% in PBEsol and 19% in RPBE.", "Against 26 measured adsorption energies of metal atoms, nearly all on metals, r²SCAN+rVV10's median error is 26% (0.53 eV; always guessing the measured median gives 15%), and it binds too strongly in 21. That misses our mark of 10%.", "A harder search from other starts, begun on another potential, was made for 24 random cases of this sort. It changed none of 31 barriers by over 0.03 eV, and 2 more had a value in only one of the searches. Rearranged structures are only met by chance, and it met one over 0.1 eV below the usual search's lowest in 1 of those cases. In one its lowest site was 1.6 eV (20%) higher.", "In 15 random cases on flat metals, two more layers with a finer k-mesh and more vacuum changed barriers by a mean of 0.01 eV (2% of their mean size) and at most 0.03 eV, and adsorption energies by a mean of 0.04 eV (1% or less of their mean size) and at most 0.14 eV. In 1 case the larger cell gave no barrier. In one more the two cells' lowest sites were unlike structures, 2.8 eV apart.", "In 11 random cases on flat metals, a wider cell changed barriers by a mean of 0.01 eV (3% of their mean size) and at most 0.07 eV, and adsorption energies by a mean of 0.04 eV (1% of their mean size) and at most 0.11 eV. In one more the two cells' lowest sites were unlike structures, 1.1 eV apart."], "meanings": "An adsorption energy is from the clean slab and the free atom, and is negative where the atom binds. A barrier for hopping is the highest saddle on the lowest route that was found from the adatom's lowest site to a copy of it, less that site's energy. A structure counts as rearranged, and not as a site, if an atom of the slab has left its place, or if the adatom lies over 2 Å below where it would touch the slab from above (by covalent radii).", "energies_eV": {"barrier for hopping, in the easiest direction": {"r²SCAN+rVV10": 0.751, "PBEsol": 0.793, "RPBE": 0.714}, "adsorption energy": {"r²SCAN+rVV10": -7.202, "PBEsol": -7.794, "RPBE": -6.851}}, "agreement_between_methods": ["The barrier for hopping spans 0.079 eV among these 3 methods, or 10% of their mean size.", "The adsorption energy spans 0.943 eV among these 3 methods, or 13% of their mean size.", "They agree on the sign of each energy that more than one of them gives."], "rates_per_second": {"about": "At 25, 100, 250 and 400 °C, for crossing one copy of that saddle from the site that its barrier counts from, by transition-state theory with no tunnelling or recrossing. Every method takes r²SCAN+rVV10's prefactors, which treat the adatom alone, on a held slab, as a quantum harmonic oscillator. The prefactors haven't been checked against measurements, and an error of 0.1 eV in a barrier changes a rate 49-fold at 25 °C and 5.6-fold at 400 °C.", "hopping, in the easiest direction": {"prefactor": "1.4e13, 1.3e13, 1.3e13, 1.3e13 (from vibrations of 16.0, 16.0 and 18.1 THz at the site, and 19.2 and 19.4 THz across the saddle)", "r²SCAN+rVV10": "2.8e0, 9.5e2, 7.5e5, 3.0e7", "PBEsol": "5.4e-1, 2.6e2, 2.9e5, 1.5e7", "RPBE": "1.2e1, 3.0e3, 1.7e6, 5.7e7", "fastest_over_slowest": "22, 12, 5.8, 3.9"}}, "routes_in_r²SCAN+rVV10": {"barrier for hopping, in the easiest direction": "Routes of this height span the whole plane. On the corrected potential one of them has 2 moves, of 1.6 and 1.6 Å, and advances by (-2.7, 0.0) Å."}, "sites_and_saddles_in_r²SCAN+rVV10": {"lowest site": {"place": "an hcp hollow (above an atom of the second layer)", "nearest_neighbours_A": "3 Ir at 1.93", "height_over_the_clean_slab's_outermost_atom_A": 1.07, "most_displaced_atom_of_the_slab": "Ir, by 0.11 Å", "adatom's_Bader_charge_e": -0.48, "adatom's_Hirshfeld_moment_muB": 0.0, "change_in_the_work_function_eV": 0.05, "atoms_around_the_adatom_A": "C 0.00 0.00 0.00; Ir 1.43 0.83 -1.00; Ir -1.43 0.83 -1.00; Ir 0.00 -1.65 -1.00; Ir 0.00 0.00 -3.26; Ir -2.76 -1.60 -1.07; Ir 2.76 -1.60 -1.07; Ir 0.00 3.19 -1.07"}, "saddle of the hop": {"energy_over_the_lowest_site_eV": 0.751, "place": "a bridge", "nearest_neighbours_A": "2 Ir at 1.85", "height_over_the_clean_slab's_outermost_atom_A": 1.26, "most_displaced_atom_of_the_slab": "Ir, by 0.15 Å", "adatom's_Bader_charge_e": -0.42, "adatom's_Hirshfeld_moment_muB": 0.0, "change_in_the_work_function_eV": 0.06, "adatom's_rough_share_of_the_motion_along_the_path": 0.93, "atoms_around_the_adatom_A": "C 0.00 0.00 0.00; Ir -1.45 -0.02 -1.15; Ir 1.45 -0.02 -1.15; Ir 0.00 2.34 -1.24; Ir 0.00 -2.45 -1.25; Ir 0.00 -0.85 -3.45; Ir -2.74 2.32 -1.27; Ir 2.74 2.32 -1.27; Ir -2.73 -2.42 -1.27; Ir 2.73 -2.42 -1.27; Ir 1.35 1.49 -3.43; Ir -1.35 1.49 -3.42"}, "other site 1": {"energy_over_the_lowest_site_eV": 0.256, "place": "an fcc hollow (above no atom of the second layer)", "nearest_neighbours_A": "3 Ir at 1.92", "height_over_the_clean_slab's_outermost_atom_A": 1.09, "most_displaced_atom_of_the_slab": "Ir, by 0.15 Å", "adatom's_Bader_charge_e": -0.49, "adatom's_Hirshfeld_moment_muB": 0.0, "change_in_the_work_function_eV": 0.05, "atoms_around_the_adatom_A": "C 0.00 0.00 0.00; Ir 0.00 1.66 -0.98; Ir 1.43 -0.83 -0.98; Ir -1.43 -0.83 -0.98; Ir 2.77 1.60 -1.10; Ir 0.00 -3.20 -1.10; Ir -2.77 1.60 -1.10; Ir 0.00 -1.56 -3.26; Ir -1.35 0.78 -3.26; Ir 1.35 0.78 -3.26"}}, "clean_surface": {"work_function_eV": {"r²SCAN+rVV10": 5.57, "PBEsol": 5.57, "RPBE": 5.31}, "top_layer's_d_band_centre_from_the_Fermi_level_eV": {"r²SCAN+rVV10": {"Ir": -2.32}}}, "free_atom": {"moment_muB": {"r²SCAN+rVV10": 2.0, "PBEsol": 2.0, "RPBE": 2.0}}, "run_times": ["r²SCAN+rVV10 relaxation of a bulk metal in the DFT code (1 atoms): 12 s on 8 vCPUs (AMD EPYC).", "r²SCAN+rVV10 relaxation of a clean slab (64 atoms): 551 s on 16 vCPUs (AMD EPYC).", "search for sites and paths on the learned potential PET-MAD-S v1.6.0 (65 atoms): 72 s on 8 vCPUs (Intel Xeon).", "r²SCAN+rVV10 single points that steer the search in the DFT code (65 atoms): 455 s on 16 vCPUs (Intel Xeon Platinum 8488C).", "search for sites and paths on the learned potential PET-OMAD-S v1.0.0, corrected to the DFT points so far, 2 runs (65 atoms): 74 to 128 s each on 8 vCPUs (AMD EPYC, Intel Xeon).", "r²SCAN+rVV10 points that settle a minimum, and its search for lower states, in the DFT code, 2 runs (65 atoms): 775 to 973 s each on 16 vCPUs (AMD EPYC, Intel Xeon 6975P-C).", "r²SCAN+rVV10 points that settle a saddle, and its search for lower states, in the DFT code (65 atoms): 745 s on 16 vCPUs (AMD EPYC).", "r²SCAN+rVV10 single point of a clean slab, with the search for lower states, in the DFT code (64 atoms): 474 s on 16 vCPUs (AMD EPYC).", "r²SCAN+rVV10 states of a free atom in the DFT code (1 atoms): 98 s on 8 vCPUs (Intel Xeon).", "r²SCAN+rVV10 single points for the adatom's vibrations in the DFT code, 2 runs (65 atoms): 376 to 405 s each on 16 vCPUs (Intel Xeon, Intel Xeon 6975P-C).", "PBEsol relaxation of a bulk metal in the DFT code (1 atoms): 8 s on 8 vCPUs (AMD EPYC).", "PBEsol relaxation of a clean slab, 2 runs (64 atoms): 17 to 185 s each on 16 vCPUs (AMD EPYC).", "PBEsol single point of a clean slab, with the search for lower states, in the DFT code (64 atoms): 175 s on 16 vCPUs (AMD EPYC).", "PBEsol states of a free atom in the DFT code (1 atoms): 39 s on 8 vCPUs (AMD EPYC).", "PBEsol points that settle a minimum, and its search for lower states, in the DFT code, 2 runs (65 atoms): 209 to 270 s each on 16 vCPUs (AMD EPYC, Intel Xeon).", "PBEsol points that settle a saddle, and its search for lower states, in the DFT code (65 atoms): 314 s on 16 vCPUs (Intel Xeon).", "RPBE relaxation of a bulk metal in the DFT code (1 atoms): 9 s on 8 vCPUs (AMD EPYC).", "RPBE relaxation of a clean slab, 2 runs (64 atoms): 16 to 190 s each on 16 vCPUs (AMD EPYC).", "RPBE single point of a clean slab, with the search for lower states, in the DFT code (64 atoms): 210 s on 16 vCPUs (AMD EPYC).", "RPBE states of a free atom in the DFT code (1 atoms): 84 s on 8 vCPUs (AMD EPYC 9755).", "RPBE points that settle a minimum, and its search for lower states, in the DFT code, 2 runs (65 atoms): 356 to 438 s each on 16 vCPUs (AMD EPYC 9755, Intel Xeon).", "RPBE points that settle a saddle, and its search for lower states, in the DFT code (65 atoms): 265 s on 16 vCPUs (Intel Xeon)."]}